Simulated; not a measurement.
{"formula": "KZn13", "space_group": "Fm-3c", "property": "orbital make-up of the electronic states", "method": {"name": "r²SCAN, with Löwdin's projections of the states", "program": "our DFT code", "known_error": "In our tests on 61 crystals, our DFT code and VASP agreed within 0.05 eV on a centre and 1 point on a share nine times in ten, but another choice of orbitals often changes a share by 10 to 60% of itself, and typically moves a centre by 0.1 eV, or by 0.3 for an early metal's d and 0.7 for a metal's p."}, "notes": ["Our DFT code projects the states on free atoms' orbitals, made orthogonal by Löwdin's method, and our own script averages over energy, so counts and shares are approximate.", "A shell's centre is the mean energy of the middle 80% of its filled states, over all its element's atoms, and its marks are the means around their 10% and 90% points. Its count includes its share of the bonds, so a formally empty shell has one too.", "In our tests against measurement (in arXiv:1505.05245 and arXiv:2007.11150), r²SCAN put the d states of Zn and Cd 1.6 to 3.2 eV too high.", "Energies are from the Fermi level, and states are counted down to −17 eV. A shell may have gaps between its marks, so its centre is a mean and needn't be a level. Weight in a distant band can pull a mark far out, and the centre too.", "Densities of states are of both spins, and are converged to about 5%, except beside narrow peaks and in dips. Those at the Fermi level are averaged over about 0.1 eV, so beside a steep edge they take in its tail.", "The empty d shell of K isn't projected on, though those of Ca, Sr and Ba are. So the other atoms' figures take in part of that weight, and can read up to about a fifth higher than they would beside one of those three."], "caution": "Some of these results are doubtful; see the notes after them.", "structure": {"cell": {"a": 12.147}, "sites": [["K", "8a", 0.25, 0.25, 0.25], ["Zn", "8b", 0, 0, 0], ["Zn", "96i", 0, 0.1187, 0.18]], "relaxed_in": "r²SCAN", "starting_structure": "a measured one from the Crystallography Open Database"}, "values": {"filled_shells": {"K 3p": {"electrons_per_atom": 6.0, "centre_eV": -14.39, "lower_mark_eV": -14.4, "upper_mark_eV": -14.4}, "Zn 3d": {"electrons_per_atom": 10.0, "centre_eV": -7.74, "lower_mark_eV": -8.5, "upper_mark_eV": -7.2}}, "states_at_the_fermi_level_per_eV_per_atom": 0.12, "mean_states_per_eV_per_atom_in_ranges_from_the_fermi_level": {"−1.5 to 0 eV": 0.29, "−0.3 to 0 eV": 0.18, "0 to 0.3 eV": 0.11, "0 to 1.5 eV": 0.2}, "shares_at_the_fermi_level_percent": {"Zn 3d": 2, "the rest": 98}, "states_at_the_fermi_level_per_eV_per_atom_of_its_element": {"Zn 3d": 0.002}}, "ground_state": {"method": "r²SCAN", "program": "our DFT code", "energy_above_hull_meV_per_atom": 0, "magnetic_order": "none"}, "notes_on_the_results": {"notes": ["Within 1.5 eV of the Fermi level the density of states, per eV and atom and averaged over about 0.1 eV, is highest (0.39) at −0.75 eV. Within 1.5 eV of the Fermi level it is lowest (0.11) at +0.35 eV.", "The rest of the states lies in shells that aren't named, such as most elements' outer s, or in no orbital, as between the atoms. At the Fermi level it is so large that the named shells are a poor description. Most metals' empty p shells aren't projected on, so their neighbours' counts and shares take in part of that weight.", "The remaining notes are on the crystal's structure and ground state.", "Its volume ends 6% smaller than in the measured structure from which it began, which is beyond the usual error."]}, "run_times": {"this_property": ["Our DFT code, r²SCAN single point with density of states (28 atoms, 5×5×5 k-mesh, 10×10×10 k-mesh for the density of states): 28 s on 16 vCPUs (AMD EPYC)."]}}